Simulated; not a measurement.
{"formula": "Sr2ScIr4Ge3", "space_group": "P-4m2", "property": "relaxed structure and formation energy", "method": {"name": "r²SCAN", "program": "our DFT code", "known_error": "On alloys and other crystals with few anions or none in our tests, it missed measured formation enthalpies by 0.05 eV per atom and volumes by 1.5% on average. Its competing phases and elements may have used any of our builds. Put on one zero, their energies agreed within 0.13 meV per atom in nine of ten, but about one magnetic run in fifty ended in another state."}, "notes": ["A learned potential took the relaxation's first steps, and DFT finished it. No distortion of lower symmetry was looked for, except any that an order of spins or orbitals brings, so the crystal may be unstable against one.", "The values with spin–orbit coupling rest on a further run, with no atom moved. All the others leave it out. In our tests on six compounds, our DFT code and VASP differed by 0.01 eV per atom on average in the coupling's effect on the formation energy.", "The hull is built from a list of measured and predicted phases of these elements, in the same method. Most of those were relaxed by a learned potential and then loosely by DFT, which in a few left the potential's cell as it was.", "In our tests the cohesive energies of 22 transition metals missed by 0.4 eV per atom on average, and a compound carries its elements' errors in proportion.", "The states at the Fermi level are averaged over about 0.1 eV.", "A label such as Ir1 counts that element's sites, in the structure's order.", "Our list of phases has no other structure of this formula, so none was compared."], "values": {"formation_energy_eV_per_atom": -0.751, "energy_above_hull_meV_per_atom": 43, "cohesive_energy_eV_per_atom": 5.53, "band_gap_eV": 0.0, "states_at_fermi_level_per_eV_per_atom": 0.42, "unenhanced_sommerfeld_coefficient_mJ_per_K2_per_mol_of_atoms": 1.0, "density_g_per_cm3": 10.37, "volume_Å3_per_atom": 19.33, "magnetic_order": "none", "formation_energy_with_spin_orbit_eV_per_atom": -0.727, "band_gap_with_spin_orbit_eV": 0.0, "states_at_fermi_level_with_spin_orbit_per_eV_per_atom": 0.44, "dimensions_of_bonding": 3, "is_polar": false, "nearest_neighbours_Å": {"Ir–Ge": 2.49, "Sc–Ir": 2.62, "Sr–Ge": 3.24}, "neighbours": {"Sr": "6 Ge (4 at 3.24 and 2 at 3.54 Å), 8 Ir (4 at 3.24 and 4 at 3.35 Å) and 2 Sc at 3.54 Å [1 more Ge at 3.94 Å]", "Sc": "4 Ir at 2.62 Å, 4 Ge at 2.97 Å and 4 Sr at 3.54 Å [distorted cuboctahedron]", "Ir1 and Ir2": "4 Ge at 2.49 Å, 4 Ir at 2.97 Å and 4 Sr at 3.35 Å", "Ir3": "3 Ge (1 at 2.58 and 2 at 2.62 Å), 2 Sc at 2.62 Å and 4 Sr at 3.24 Å", "Ge1": "4 Ir at 2.62 Å, 4 Sc at 2.97 Å and 4 Sr at 3.54 Å [distorted cuboctahedron]", "Ge2": "5 Ir (4 at 2.49 and 1 at 2.58 Å) and 4 Sr at 3.24 Å"}, "shortest_distances_of_other_pairs_Å": {"Ge–Ge": 3.98}, "lowest_mixture_of_other_formulas": [{"formula": "Sr3Ir4Ge4", "space_group": "I-43m", "share_of_atoms": 0.55, "formation_energy_eV_per_atom": -0.707, "structure_is_by_analogy": true}, {"formula": "SrIr2Ge2", "space_group": "I4/mmm", "share_of_atoms": 0.25, "formation_energy_eV_per_atom": -0.721, "structure_is_from": "the Materials Project"}, {"formula": "ScIr", "space_group": "Pm-3m", "share_of_atoms": 0.2, "formation_energy_eV_per_atom": -1.122, "structure_is_from": "the Materials Project"}], "energy_above_that_mixture_meV_per_atom": 43}, "structure": {"cell": {"a": 4.206, "c": 10.929}, "sites": [["Sr", "2g", 0, 0.5, 0.2609], ["Sc", "1a", 0, 0, 0], ["Ir", "1c", 0.5, 0.5, 0.5], ["Ir", "1d", 0, 0, 0.5], ["Ir", "2g", 0, 0.5, 0.8571], ["Ge", "1b", 0.5, 0.5, 0], ["Ge", "2g", 0, 0.5, 0.6212]], "relaxed_in": "r²SCAN", "before_relaxation": {"source": "a calculated one from the Alexandria database", "space_group": "P-4m2", "cell": {"a": 4.235, "c": 11.04}, "sites": [["Sr", "2g", 0, 0.5, 0.2611], ["Sc", "1a", 0, 0, 0], ["Ir", "1c", 0.5, 0.5, 0.5], ["Ir", "1d", 0, 0, 0.5], ["Ir", "2g", 0, 0.5, 0.8573], ["Ge", "1b", 0.5, 0.5, 0], ["Ge", "2g", 0, 0.5, 0.6222]]}}, "notes_on_the_results": {"notes": ["The formation energy is relative to fcc Sr (ferromagnetic in r²SCAN, unlike the real metal; the moments lower that metal by about 8 meV per Sr atom), hcp Sc (ferromagnetic in r²SCAN, unlike the real metal; the moments lower that metal by about 40 meV per Sc atom), fcc Ir and diamond Ge.", "No lower state came from starting with parallel or opposed spins."]}, "run_times": {"relaxation_and_ground_state": ["The learned potential PET-MAD, first guess at the structure, which DFT may not use (10 atoms): 11 s on 4 vCPUs (AMD EPYC).", "Our DFT code, r²SCAN single point, 9 runs (10 atoms): from 14 s (216 k-points, light settings) to 31 s (196 k-points, spin-polarised, light settings) on 4 vCPUs (AMD EPYC), summing to 3.4 min.", "Our DFT code, r²SCAN single point, 3 runs (20 atoms, spin-polarised, light settings): from 20 s (98 k-points) to 34 s (108 k-points) on 16 vCPUs (AMD EPYC), summing to 77 s.", "Our DFT code, r²SCAN relaxation (10 atoms, 196 k-points, 6 steps): 28 s on 4 vCPUs (AMD EPYC).", "Our DFT code, r²SCAN single point with band energies (10 atoms, 256 k-points, bands at 115 k-points): 15 s on 16 vCPUs (AMD EPYC).", "Our DFT code, r²SCAN single point with density of states (10 atoms, 147 k-points, 1,176-point k-mesh for the density of states): 13 s on 16 vCPUs (AMD EPYC).", "Our DFT code, r²SCAN+SOC single point with density of states (10 atoms, 147 k-points, 1,176-point k-mesh for the density of states): 42 s on 16 vCPUs (AMD EPYC).", "Together these used 56 vCPU-minutes."]}}